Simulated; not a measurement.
{"formula": "C4H2N3S2", "space_group": "P-1", "property": "effective masses", "method": {"name": "r²SCAN+rVV10 without spin–orbit coupling or phonons, as the bare bands' conductivity masses, averaged over each edge's carriers at 300 K", "program": "The DFT code and BoltzTraP2 26.3.1"}, "notes": ["A carrier's mass is the harmonic mean over directions.", "The distance to the next band is the least at one k-point, among the states within 0.1 eV of the edge.", "Coordinates of k are in the reciprocal axes of the conventional cell."], "caution": "Some of these results are doubtful; see the notes after them.", "values": {"electron_mass_mₑ": 2.4, "electron_masses_by_direction_mₑ": {"at 6° from a": 1.4, "at 16° from the normal to the ac plane": 3.2, "at 5° from the normal to the ab plane": 5.0}, "electron_density_of_states_mass_mₑ": 2.5, "effective_density_of_conduction_states_at_300_K_per_cm3": 9.7e+19, "conduction_bottom_at": "zone-boundary point k = (0.5, 0, 0)", "distance_to_the_next_conduction_band_eV": 0.02, "hole_mass_mₑ": 3.4, "hole_masses_by_direction_mₑ": {"at 7° from the normal to the bc plane": 1.8, "at 13° from the normal to the ac plane": 4.7, "at 13° from c": 9.2}, "hole_density_of_states_mass_mₑ": 3.5, "effective_density_of_valence_states_at_300_K_per_cm3": 1.7e+20, "valence_top_at": "zone-boundary point k = (0.5, 0.5, 0.5)", "distance_to_the_next_valence_band_eV": 0.04}, "structure": {"cell": {"a": 6.734, "b": 7.814, "c": 11.252, "alpha": 68.41, "beta": 75.68, "gamma": 76.62}, "sites": [["C", "2i", 0.1845, 0.2264, 0.2283], ["C", "2i", 0.2042, 0.143, 0.3607], ["C", "2i", 0.2248, 0.105, 0.7442], ["C", "2i", 0.2368, 0.0205, 0.8752], ["C", "2i", 0.2548, 0.9426, 0.205], ["C", "2i", 0.2734, 0.8604, 0.3352], ["C", "2i", 0.3003, 0.8237, 0.7159], ["C", "2i", 0.3135, 0.7377, 0.8493], ["H", "2i", 0.1886, 0.2552, 0.7028], ["H", "2i", 0.2109, 0.1033, 0.9385], ["H", "2i", 0.2768, 0.858, 0.1435], ["H", "2i", 0.3097, 0.7104, 0.3761], ["N", "2i", 0.1275, 0.4959, 0.3172], ["N", "2i", 0.2082, 0.1273, 0.1504], ["N", "2i", 0.2476, 0.9596, 0.4138], ["N", "2i", 0.2551, 0.007, 0.6639], ["N", "2i", 0.2804, 0.8352, 0.9292], ["N", "2i", 0.4039, 0.4726, 0.7525], ["S", "2i", 0.1346, 0.4676, 0.1788], ["S", "2i", 0.1726, 0.3043, 0.4393], ["S", "2i", 0.3563, 0.6655, 0.6318], ["S", "2i", 0.3848, 0.4972, 0.8936]], "relaxed_in": "r²SCAN+rVV10", "starting_structure": "a measured one from the Crystallography Open Database"}, "ground_state": {"method": "r²SCAN+rVV10", "program": "dft", "energy_above_hull_meV_per_atom": 373, "magnetic_order": "none"}, "notes_on_the_results": {"notes": ["The remaining notes are on the crystal's structure and ground state.", "Its volume ends 7% smaller than in the measured structure from which it began. The calculation leaves out thermal and zero-point expansion.", "In our tests on crystals of molecules, so narrow a gap in r²SCAN+rVV10 was typically 25 to 40% narrower than HSE06's, which may itself be too narrow."], "on_the_method": {"known_error": "We have no test on crystals of molecules or on bands as narrow as its holes', whose masses depend strongly on the functional, and whose real carriers often hop as small polarons."}}, "run_times": {"this_property": ["r²SCAN+rVV10 single point with band energies, 5 runs (44 atoms, 60 k-points): from 15 s (bands at 61 k-points) to 79 s (bands at 320 k-points) on 16 vCPUs, summing to 2.9 min.", "BoltzTraP2, band interpolation and Boltzmann transport (44 atoms, 4 bands, 356 irreducible k-points): 6 s on 4 vCPUs (AMD EPYC).", "Together these used 47 vCPU-minutes."]}}